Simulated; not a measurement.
{"formula": "NbRu6Al5", "space_group": "Cmmm", "property": "Mössbauer parameters", "of": {"nucleus": "99Ru"}, "method": {"name": "r²SCAN", "program": "dft", "known_error": "In our tests its isomer shifts missed 11 measured ones by 0.06 mm/s on average, of a range of 1.9."}, "notes": ["The parameters are for atoms at rest. Velocities are for the γ ray of 89.4 keV. The coupling is eQVzz, for the excited level's tabulated quadrupole moment Q of +231 mb (Stone, IAEA, INDC(NDS)-0833, 2021). A site's number counts its element's sites in the structure's order.", "The isomer shift is against Ru metal, from the density at the nucleus by a straight line that is fitted to the measured shifts of 11 sites. Four of those are complex ions, which we calculated in salts of our own choice. We haven't compared this nucleus's calculated couplings with measured ones.", "Where the asymmetry is near 1, the signs and Vzz's axis say little."], "values": {"sites": {"Ru1": {"isomer_shift_mm_per_s": -0.31, "quadrupole_coupling_mm_per_s": 0.15, "Vzz_1e21_V_per_m2": 1.99, "asymmetry": 0.18, "Vzz_axis": "along a"}, "Ru2": {"isomer_shift_mm_per_s": -0.37, "quadrupole_coupling_mm_per_s": 0.1, "Vzz_1e21_V_per_m2": 1.33, "asymmetry": 0.91, "Vzz_axis": "at 21° to its shortest bond (to Al)"}}, "mean_isomer_shift_mm_per_s": -0.35}, "structure": {"cell": {"a": 4.268, "b": 12.743, "c": 6.047}, "sites": [["Nb", "2a", 0, 0, 0], ["Ru", "4l", 0, 0.5, 0.2563], ["Ru", "8n", 0, 0.169, 0.2526], ["Al", "2d", 0, 0, 0.5], ["Al", "4i", 0, 0.3334, 0], ["Al", "4j", 0, 0.3344, 0.5]], "relaxed_in": "r²SCAN", "starting_structure": "a guess, made by putting other elements into a known structure and scaling its cell"}, "ground_state": {"method": "r²SCAN", "program": "dft", "energy_above_hull_meV_per_atom": 0, "magnetic_order": "none"}, "notes_on_the_results": {"notes": ["At Ru1, a coarser mesh of k-points changes the quadrupole coupling by 0.01 mm/s.", "At Ru2, a coarser mesh of k-points changes the quadrupole coupling by 0.01 mm/s.", "By Löwdin's projections, Ru1's d orbitals hold 7.54 electrons, and dxy + dx²−y² − (dxz + dyz)/2 − dz² is +0.06, with z along the axis of Vzz; Ru2's d orbitals hold 7.56 electrons, and dxy + dx²−y² − (dxz + dyz)/2 − dz² is +0.05, with z along the axis of Vzz. These counts move charge from anions to cations, so they compare only between sites with like neighbours, and to about 0.03 electron. A positive imbalance makes Vzz more positive, but uneven p orbitals, which aren't counted, often outweigh it."]}, "run_times": {"this_property": ["r²SCAN single point with electric field gradients (12 atoms, 1,152 k-points): 11 s on 16 vCPUs (AMD EPYC).", "r²SCAN single point with electric field gradients (12 atoms, 540 k-points): 17 s on 4 vCPUs (AMD EPYC).", "r²SCAN single point (12 atoms, 540 k-points): 33 s on 4 vCPUs (Intel Xeon).", "Together these used 6.3 vCPU-minutes."]}}